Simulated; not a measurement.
{"material": "amorphous Hf₄₉Al₄₀Zn₁₁ oxide", "nominal_atomic_percent": {"Al": 14.87, "Hf": 18.22, "O": 62.83, "Zn": 4.09}, "how_its_cells_were_made": "The learned potential PET-MAD-S 1.6 cooled 6 melts of about 99 atoms (starting temperature 4100 to 4400 K) at 90 to 96 K/ps, with its pressure corrected to DFT's, to 45% of their starting temperature, and then to 300 K in a few ps. VASP, in r²SCAN+rVV10 without spin, then relaxed each glass's atoms and volume at 0 K. Springs kept the hot anions from pairing. So fast a quench leaves more disorder than a real glass has, and the composition may really crystallise or unmix.", "cell": "Number 4 of 6. One cell's values scatter about the glass's.", "atoms_in_the_cell": {"Al": 14, "Hf": 18, "O": 61, "Zn": 4}, "structure": {"method": "A learned potential's quench, last relaxed in r²SCAN+rVV10 by our DFT code.", "cubic_cell_side_angstrom": 10.361, "positions_angstrom": {"Al": [[2.94, 2.22, 0.94], [2.43, 0.49, 2.87], [7.24, 3.26, 8.88], [0.56, 10.35, 0.41], [0.55, 2.31, 4.13], [8.9, 4.65, 3.58], [7.02, 9.35, 5.73], [9.33, 8.69, 9.54], [3.86, 9.46, 6.07], [4.08, 3.0, 8.49], [0.92, 10.09, 5.92], [8.97, 0.7, 7.79], [9.68, 7.42, 4.87], [6.83, 9.35, 0.93]], "Hf": [[2.24, 7.9, 0.68], [9.16, 10.04, 3.48], [2.14, 4.64, 2.9], [0.65, 4.92, 10.31], [4.09, 2.39, 5.07], [5.57, 1.56, 0.25], [7.6, 6.21, 9.78], [0.63, 6.81, 7.45], [3.91, 6.13, 4.89], [8.8, 2.3, 1.42], [6.05, 8.87, 8.26], [3.78, 6.5, 8.4], [9.48, 3.97, 6.85], [5.38, 10.34, 3.2], [4.88, 5.17, 0.79], [6.73, 5.75, 6.32], [7.14, 2.48, 4.38], [6.7, 7.36, 3.04]], "O": [[9.99, 3.24, 0.25], [9.35, 7.28, 8.54], [3.43, 1.73, 9.6], [9.22, 1.79, 3.67], [5.87, 3.07, 5.8], [9.28, 5.84, 0.51], [2.29, 2.37, 3.49], [9.96, 0.66, 6.4], [1.88, 6.16, 4.16], [9.83, 0.01, 9.22], [0.61, 8.31, 6.07], [5.7, 10.02, 9.9], [7.78, 4.86, 7.93], [9.73, 6.01, 6.05], [6.54, 6.34, 1.29], [9.52, 0.41, 1.53], [1.31, 6.2, 1.54], [4.6, 3.16, 1.06], [3.99, 8.51, 7.89], [5.93, 8.72, 4.34], [6.78, 0.65, 1.74], [3.74, 0.32, 4.46], [7.7, 9.9, 7.5], [2.14, 3.87, 0.94], [1.72, 6.75, 9.22], [3.99, 0.83, 1.79], [4.83, 5.68, 6.71], [5.41, 2.11, 3.53], [5.52, 8.7, 1.92], [3.45, 8.05, 5.12], [6.87, 7.65, 6.61], [2.04, 9.58, 9.96], [0.56, 3.15, 5.74], [8.53, 2.44, 7.83], [7.76, 3.62, 2.67], [7.65, 8.43, 10.0], [0.14, 3.98, 3.23], [2.47, 9.07, 2.33], [2.45, 10.34, 6.73], [3.88, 6.88, 0.15], [5.86, 6.87, 8.84], [8.69, 6.39, 3.55], [8.52, 8.73, 4.98], [0.39, 4.73, 8.22], [1.53, 1.16, 1.35], [3.93, 4.61, 9.19], [8.05, 8.72, 2.25], [3.29, 4.19, 4.74], [8.21, 4.17, 5.2], [7.24, 0.44, 4.49], [6.62, 4.5, 10.07], [2.44, 6.0, 6.81], [0.05, 8.31, 3.47], [5.46, 10.0, 6.55], [4.02, 5.56, 2.63], [0.93, 0.35, 4.17], [5.71, 2.42, 8.66], [7.54, 2.12, 10.27], [6.0, 5.99, 4.43], [3.31, 2.72, 6.97], [0.09, 8.52, 0.55]], "Zn": [[9.77, 7.22, 1.91], [1.94, 8.05, 3.85], [2.94, 0.07, 8.59], [2.09, 4.13, 6.46]]}}, "density": {"method": "The volume that VASP's r²SCAN+rVV10 gave after the learned potential's quench.", "known_error": "It was 4% from the measured density (root mean square) in 45 oxide glasses and dense films.", "g_per_cm3": 7.21}, "thermal_conductivity": {"method": "Calculated by the harmonic theory of Allen and Feldman, in r²SCAN+rVV10 without spin, by our plane-wave PAW DFT code. That relaxed the cell's atoms again at its volume, to 0.003 eV/Å, and found its force constants by perturbation theory, at 500 eV and Γ. They were interpolated to 4×4×4 wavevectors, with the long-ranged forces of the Born charges. A mode's diffusivity sums its couplings to the others by the heat flux, and we gave that sum's delta function a Gaussian's standard deviation of 1.3 meV, which is four spacings of the lower half of the modes. The modes have Bose–Einstein statistics, and the structure is frozen at every temperature. Anharmonicity, the long free paths of sound waves, any electrons' heat and a film's interfaces are left out.", "known_error": "It usually reads low, and it failed its check on films. For about 55 bulk oxide glasses at room temperature, it gave a median 0.8 of the measured value, and 0.65 to 1.1 for eight in ten. About a quarter of those were measured as diffusivities, which we multiplied by our own heat capacities. For 19 oxide and nitride films the median was 0.8 too, but that range was 0.5 to 1.6, and it predicted the changes between one laboratory's films no better than assuming none. In–Zn and In–Ga–Zn oxides read 0.45 to 0.75, and no oxide of Hf or Zr could be checked. Other temperatures are nearly unchecked, and the cold values can be much lower still, as Si₃N₄'s was at 100 K.", "at_300_k_w_per_m_k": 0.853, "along_x_y_and_z_at_300_k_w_per_m_k": [0.828, 0.866, 0.866], "by_temperature_w_per_m_k": {"100 K": 0.357, "150 K": 0.53, "200 K": 0.67, "250 K": 0.776, "300 K": 0.853, "400 K": 0.952, "500 K": 1.01, "600 K": 1.04}}, "dielectric_response": {"method": "Perturbation theory in r²SCAN+rVV10 by our DFT code, on a shifted 2×2×2 mesh, with the ions' part from the harmonic modes at Γ. One soft mode can dominate that part in a cell.", "known_error": "These weren't themselves checked against measurements. In 356 oxide cells both constants were a median 2% above those of a method in VASP, whose static constant erred by about 25% against measured oxides. That one was 1.6 to 1.8 times too high for five of nine films with much La or Zr, and only 0.4 to 0.6 of the four highest measured constants, those of Nb₂O₅, SrTa₂O₆, LaLuO₃ and a bismuth borate.", "electronic_dielectric_constant": 3.82, "static_dielectric_constant": 14.6, "mean_born_charges_e": {"Al": 2.96, "Hf": 4.77, "O": -2.23, "Zn": 2.19}}, "run_times": ["r²SCAN+rVV10 relaxation, perturbation theory with a field and Allen–Feldman sums in our DFT code (97 atoms): 556 s on 16 vCPUs (AMD EPYC)."]}